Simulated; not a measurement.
{"fragment": "CH2C(CH2)NH", "formula": "C3H5N", "face": "HfN(100)", "about": "Part of a network of reactions for the thermal atomic layer deposition of HfN on itself. The slab was cut from the crystal at rev-vdW-DF2's lattice (a = 4.529 Å), and is 6.9 Å thick, with its lowest 50% of atoms held and Hf and N outermost. In rev-vdW-DF2 it had the lowest surface energy of 6 endings with the film's own formula, of 6 low-index faces that aren't polar, each in its smallest cell. In rev-vdW-DF2's tests of this slab with Cl, CO and an adatom, a finer k-mesh than the energies' moved an energy of adsorption by up to 0.02 eV (1.1%), a wider cell (where the site was the same) by 0.01 eV (0.6%), and more held layers by 0.07 eV (3.0%), where the percentages are of those energies' mean size. Its low work function can bring the program's warning of density in the vacuum, but 7.5 Å more vacuum moved the energies of NH₃, NH₂ and Br by at most 0.001 eV (0.1% of their binding). Vibrations are taken on a rigid slab, so by the reduced mass the stretch of a bond to one of its N, other than H's, can be a quarter or more too low.", "method": "Plane-wave PAW DFT. rev-vdW-DF2 made the structures and vibrations, from starts that learned potentials proposed, and r²SCAN+rVV10, optB88-vdW and RPBE are single points on those structures. optB88-vdW is close kin to rev-vdW-DF2, so their agreement shows little, and RPBE has no dispersion, so it binds large fragments too weakly. A star marks what is adsorbed. Each fragment is alone in its cell on a clean face, where a film that grows is crowded and rough. Energies are electronic, with no zero-point energy unless they say so. The slab is Hf40N40, with its lowest 40 atoms held, in a cell of 1.03 nm² by 22.5 Å, with a dipole correction. Its k-mesh is 2×2 shifted for structures and 3×3 for energies, which are extrapolated from a Gaussian smearing of 0.2 eV. Each energy had a search for lower electronic states. rev-vdW-DF2's also tested for a magnet, and the other methods have spin only where it found one. Free molecules and solids were relaxed in rev-vdW-DF2 too, in cells and meshes of their own, and each method has one cutoff for them and the slab. Atoms count as bonded within 1.22 times the sum of their covalent radii plus 0.1 Å, and hollows of different stacking aren't told apart. Wavenumbers are with the slab held still, so by the reduced mass the stretch of a bond to one of its atoms is too low, by up to about half where that atom is much the lighter.", "search": "The learned potential PET-MAD relaxed 112 starts, which were made by docking it at random sites. It then tried 64 changes to the lowest. Another learned potential relaxed 144 more starts. DFT relaxed 5 of the proposed structures.", "known_errors": ["Against 9 binding energies of H, O and small molecules on Ru, Rh and Ir, derived from measurements, the mean absolute error was 0.33 eV (29% of the mean size) in rev-vdW-DF2, 0.49 (43%) in r²SCAN+rVV10, 0.33 (29%) in optB88-vdW and 0.29 (25%) in RPBE. In rev-vdW-DF2, all of them were too strong. RPBE's error is mostly that of NH₃ and two alkanes, which it binds too weakly or not at all. In rev-vdW-DF2, 7 differences between them of over 0.2 eV (0.61 on average) were 25% off, and 100% had the right sign. So rev-vdW-DF2 missed our pass mark (0.2 eV and 25%, with differences under 50% off and 85% right in sign). Trends between faces are barely tested. No measured case had a halogen, a precursor or a large ligand, or was on Mo or a compound.", "A random 75 early fragments were searched again, about three times as hard and from another seed. In rev-vdW-DF2 that found a state over 0.1 eV lower (3% of a mean formation energy) in 6 of them, by at most 0.8 eV. The larger ones among them had had about 50 to 65 starts on PET-MAD, where later ones have 112."], "first_starts_that_became_something_else_on_PET-MAD": {"cyclo[C(CH2)CH2NH]*": 2, "cyclo[C(NH)CH2CH2]*": 1}, "formation_energy_eV": {"reaction": "3 CH4(g) + NH3(g) → CH2C(CH2)NH* + 5 H2(g)", "rev-vdW-DF2": 1.55, "r²SCAN+rVV10": 1.5, "optB88-vdW": 1.27, "RPBE": 2.84, "range": "1.57 eV, 88% of their mean size (0.28 eV without RPBE)", "signs": "agree"}, "in_rev-vdW-DF2": {"bonded": "C to 1 Hf (×2); N to 1 Hf", "bonds_to_the_slab_Å": {"C1–Hf(s)": [2.53], "C5–Hf(s)": [2.38], "N8–Hf(s)": [2.28]}, "own_bonds_Å": {"C1–H2": 1.1, "C1–H3": 1.1, "C1–C4": 1.46, "C4–C5": 1.44, "C5–H6": 1.1, "C5–H7": 1.1, "C4–N8": 1.37, "N8–H9": 1.03}, "bader_charge_e": -1.24, "bader_charges_e": {"C1": -0.35, "H2": -0.01, "H3": -0.04, "C4": 0.43, "C5": -0.35, "H6": -0.01, "H7": 0.0, "N8": -1.2, "H9": 0.3}, "work_function_eV": {"clean": 2.87, "with_it": 3.34}, "d_band_centre_of_the_bonded_atoms_when_clean_eV": 1.44, "largest_move_of_a_slab_atom_Å": 0.24, "wavenumbers_cm-1": "115 145 154 277 339 348 449 499 550 636 665 680 757 877 884 993 1034 1144 1314 1339 1419 1437 2923 2976 2992 3051 3314", "poses_and_their_eV_above_it_on_the_structures_mesh": [["C to 1 Hf (×2); N to 1 Hf", 0.0], ["C to 1 Hf (×2); N to 2 Hf", 0.06], ["C to 1 Hf (×2); N to 1 Hf", 0.11], ["C to 1 Hf (×2); N to 1 Hf", 0.22]], "structure_Å": "C1 0.00 0.00 2.39; H2 -0.10 0.88 3.05; H3 0.94 -0.54 2.61; C4 -1.18 -0.85 2.36; C5 -2.48 -0.25 2.33; H6 -2.52 0.76 2.76; H7 -3.29 -0.91 2.68; N8 -1.10 -2.21 2.13; H9 -0.17 -2.56 2.41; Hf(s) 0.25 0.97 0.07; Hf(s) -2.81 0.04 -0.02; Hf(s) -1.73 -2.97 0.08"}, "run_times": ["a search for a fragment's poses with the learned potential PET-MAD (89 atoms): 595 s on 16 vCPUs (Intel Xeon).", "relaxations with a learned potential, and not DFT (89 atoms): 38 s on one shared H100.", "rev-vdW-DF2 relaxation of a slab, 6 runs (80 to 89 atoms): 41 to 254 s each on 16 vCPUs (AMD EPYC, Intel Xeon).", "rev-vdW-DF2 single point on a slab, with a search for lower electronic states, 4 runs (80 to 89 atoms): 29 to 490 s each on 16 vCPUs (AMD EPYC, Intel Xeon).", "r²SCAN+rVV10 single point on a slab, with a search for lower electronic states, 2 runs (80 to 89 atoms): 377 to 399 s each on 16 vCPUs (Intel Xeon).", "optB88-vdW single point on a slab, with a search for lower electronic states, 2 runs (80 to 89 atoms): 75 to 164 s each on 16 vCPUs (AMD EPYC, Intel Xeon).", "RPBE single point on a slab, with a search for lower electronic states, 2 runs (80 to 89 atoms): 51 to 72 s each on 16 vCPUs (AMD EPYC).", "rev-vdW-DF2 force constants of an adsorbate by finite differences in the DFT code, 2 runs (89 atoms): 399 to 875 s each on 16 vCPUs (AMD EPYC)."]}